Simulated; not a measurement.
{"formula": "Hg4Te3S", "space_group": "P-4m2", "property": "relaxed structure and formation energy", "method": {"name": "r²SCAN+rVV10", "program": "our DFT code", "known_error": "On compounds with a large volume per atom in our tests, it missed measured formation enthalpies by 0.06 eV per atom and volumes by 1.7% on average. Its competing phases and elements may have used any of our builds. Put on one zero, their energies agreed within 0.13 meV per atom in nine of ten, but about one magnetic run in fifty ended in another state."}, "notes": ["The values with spin–orbit coupling rest on a further run, with no atom moved. All the others leave it out. In our tests on six compounds, our DFT code and VASP differed by 0.01 eV per atom on average in the coupling's effect on the formation energy.", "The hull is built from a list of measured and predicted phases of these elements, in the same method. Most of those were relaxed by a learned potential and then loosely by DFT, which in a few left the potential's cell as it was.", "A label such as Hg1 counts that element's sites, in the structure's order.", "The formation energy is relative to solid Hg, trigonal Te and orthorhombic S₈."], "caution": "Some of these results are doubtful; see the notes after them.", "values": {"formation_energy_eV_per_atom": -0.152, "energy_above_hull_meV_per_atom": 30, "cohesive_energy_eV_per_atom": 1.85, "band_gap_eV": 0.0, "states_at_fermi_level_per_eV_per_atom": 0.006, "unenhanced_sommerfeld_coefficient_mJ_per_K2_per_mol_of_atoms": 0.013, "density_g_per_cm3": 7.82, "volume_Å3_per_atom": 32.29, "magnetic_order": "none", "formation_energy_with_spin_orbit_eV_per_atom": -0.167, "band_gap_with_spin_orbit_eV": 0.0, "states_at_fermi_level_with_spin_orbit_per_eV_per_atom": 0.0, "dimensions_of_bonding": 3, "is_polar": false, "nearest_neighbours_Å": {"Hg–S": 2.61, "Hg–Te": 2.81}, "neighbours": {"Hg1": "4 Te (2 at 2.81 and 2 at 2.82 Å) [HgTe₄ tetrahedron]", "Hg2": "2 S at 2.61 Å and 2 Te at 2.81 Å [HgS₂Te₂ tetrahedron, angles 107 to 120°]", "Te1": "4 Hg at 2.82 Å", "Te2": "4 Hg at 2.81 Å", "S": "4 Hg at 2.61 Å"}, "lowest_mixture_of_other_formulas": [{"formula": "HgTe", "space_group": "F-43m", "share_of_atoms": 0.75, "formation_energy_eV_per_atom": -0.161, "structure_is_from": "the Materials Project"}, {"formula": "HgS", "space_group": "P3_221", "share_of_atoms": 0.25, "formation_energy_eV_per_atom": -0.242, "structure_is_from": "the Materials Project"}], "energy_above_that_mixture_meV_per_atom": 30}, "structure": {"cell": {"a": 4.521, "c": 12.639}, "sites": [["Hg", "2g", 0, 0.5, 0.1328], ["Hg", "2g", 0, 0.5, 0.6036], ["Te", "1a", 0, 0, 0], ["Te", "2f", 0.5, 0.5, 0.2648], ["S", "1d", 0, 0, 0.5]], "relaxed_in": "r²SCAN+rVV10", "before_relaxation": {"source": "a calculated one, made by putting other elements into a structure from the Materials Project or the Crystallography Open Database and relaxing it with the learned potential PET-OMat", "space_group": "P-4m2", "cell": {"a": 4.601, "c": 12.967}, "sites": [["Hg", "2g", 0, 0.5, 0.1325], ["Hg", "2g", 0, 0.5, 0.6045], ["Te", "1a", 0, 0, 0], ["Te", "2f", 0.5, 0.5, 0.2647], ["S", "1d", 0, 0, 0.5]]}}, "notes_on_the_results": {"notes": ["A learned potential took the relaxation's first steps, and DFT finished it. Its relaxation looked for no distortion of lower symmetry, except any that an order of spins or orbitals brings. A separate calculation of its harmonic phonons, in the same method, gave an imaginary mode. That may mean that the crystal would distort at 0 K, but in a metal or a magnet it can also be only an error of that calculation. These values are for the structure as given.", "The states at the Fermi level are averaged over about 0.1 eV. The mesh of k-points doesn't resolve so few, so they and the Sommerfeld coefficient are only rough.", "Through its 4 Te, Hg1 shares corners with 12 Hg (Hg–Te–Hg 107 to 111°). Through its 2 Te and 2 S, Hg2 shares corners with 12 Hg (Hg–S/Te–Hg 105 to 120°).", "Another structure of this formula, one from Alexandria in space group R3m, lies 11 meV per atom above the crystal.", "No lower state came from starting with parallel spins.", "Any gap is under 0.05 eV, as the valence and conduction bands touch or nearly do.", "With spin–orbit coupling it has no gap, as the valence and conduction bands touch. Without it there is none, as they touch.", "Its bands, in r²SCAN+rVV10, touch or overlap only slightly, and that functional can close a real gap."]}, "run_times": {"relaxation_and_ground_state": ["The learned potential PET-MAD, first guess at the structure, which DFT may not use (8 atoms): 14 s on 4 vCPUs (Intel Xeon).", "Our DFT code, r²SCAN+rVV10 single point, 5 runs (8 atoms): from 8 s (128 k-points, light settings) to 21 s (32 k-points, spin-polarised) on 4 vCPUs, summing to 70 s.", "Our DFT code, r²SCAN+rVV10 relaxation (8 atoms, 128 k-points, 5 steps): 13 s on 4 vCPUs (AMD EPYC 9R45).", "Our DFT code, r²SCAN+rVV10 single point with band energies (8 atoms, 196 k-points, bands at 111 k-points): 57 s on 16 vCPUs (AMD EPYC).", "Our DFT code, r²SCAN+rVV10 single point with band energies, 2 runs (8 atoms, 196 k-points): 12 s (bands at 3 k-points) and 38 s (bands at 288 k-points) on 4 vCPUs.", "Our DFT code, r²SCAN+rVV10 single point with density of states (8 atoms, 147 k-points, 1,176-point k-mesh for the density of states): 85 s on 4 vCPUs (Intel Xeon 6975P-C).", "Our DFT code, r²SCAN+rVV10+SOC single point with density of states (8 atoms, 147 k-points, 1,176-point k-mesh for the density of states): 93 s on 16 vCPUs (AMD EPYC).", "Our DFT code, r²SCAN+rVV10+SOC single point with band energies (8 atoms, 147 k-points, bands at 12 k-points): 21 s on 16 vCPUs (Intel Xeon).", "Our DFT code, r²SCAN+rVV10+SOC single point with band energies (8 atoms, 147 k-points, with a search for the band edges over many further k-points): 4 s on one H100 GPU.", "Together these used 61 vCPU-minutes and 4 s of an H100."]}}